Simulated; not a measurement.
{"formula": "CuAlTe2", "space_group": "I-42d", "property": "point defect", "of": {"defect": "interstitial Cu"}, "method": {"name": "HSE06 supercell at one k-point, with the atoms held where r²SCAN+rVV10 left them after a search in PBEsol, and corrected for its size", "program": "VASP 6.6.1, with our DFT code for the band gap and the permittivities, and pydefect 0.10.1 for the correction", "known_error": "This sort of defect wasn't checked systematically, but donors' levels deeper than 0.1 eV were 0.3 eV from measured ones on average, and anion vacancies' 0.5 eV."}, "notes": ["Charges from +3 to −3 were calculated, in a supercell of 48 atoms whose images lie 11.2 Å apart. There, at one mean-value k-point, away from Γ, VASP relaxed 14 defect structures with PBEsol, and then, with r²SCAN+rVV10, the best at each charge that the defect held. A relaxation stops, often at its first step in the second functional, once it is predicted to gain under 4 meV more in the first or 8 meV in the second, and that gain is counted. One that runs out of steps may have up to 50 meV left. The size correction (after Kumagai and Oba) uses a static permittivity of 9.9 to 10.3 by axis.", "Where Cu has a partly filled d or f shell, its levels are less sure, since its structures and spins are r²SCAN's, and a hybrid too can misplace such a shell.", "Each charge's spin was chosen in PBEsol, at a k-point that splits degenerate levels, so a higher one may be the true one. Only its likeliest places were calculated, so a lower one may have been missed. Only the nearest neighbours are listed, so longer bonds may be left out.", "The remaining notes are on the crystal's structure and ground state.", "r²SCAN+rVV10 puts Cu's and Ag's filled d levels too high, so such a compound's gap is typically 0.6 to 1.1 eV too narrow, and can close.", "With spin–orbit coupling a gap in r²SCAN+rVV10 is usually too narrow, so it needn't be nearer the real one than the gap without."], "caution": "Some of these results are doubtful; see the notes after them.", "structure": {"cell": {"a": 6.014, "c": 11.955}, "sites": [["Cu", "4a", 0, 0, 0], ["Al", "4b", 0, 0, 0.5], ["Te", "8d", 0.2408, 0.25, 0.125]], "relaxed_in": "r²SCAN+rVV10", "starting_structure": "a calculated one from the Materials Project"}, "values": {"host_band_gap_eV": 2.26, "stable_charges": [1, 0, -1], "transition_levels": [{"charges": "+1/0", "above_valence_band_eV": 1.47, "below_conduction_band_eV": 0.79}, {"charges": "0/-1", "above_valence_band_eV": 1.53, "below_conduction_band_eV": 0.73}]}, "ground_state": {"method": "r²SCAN+rVV10", "program": "our DFT code", "energy_above_hull_meV_per_atom": 0, "magnetic_order": "none"}, "notes_on_the_results": {"notes": ["VASP then ran HSE06 on three of the defect's structures and on the perfect cell, with the atoms held. Those are the states that were stable in r²SCAN or might become so, and the hybrid hasn't tested any other charge. The valence-band top is the perfect cell's highest level, moved by r²SCAN's step from its k-point to the true top, and the gap of 2.3 eV is HSE06's by our DFT code. These values leave out spin–orbit coupling, which narrows the ground state's gap by 0.16 eV.", "As the Fermi level rises through the gap, the defect's charge goes from +1 to 0, then −1. (+1/0) lies 1.47 eV above the valence-band top and 0.79 eV below the conduction-band bottom. (0/−1) lies 1.53 eV above the valence-band top and 0.73 eV below the conduction-band bottom.", "Counting from the valence-band top, the study from r²SCAN+rVV10's energies, in the same gap, has (+1/0) at 1.34 eV; (0/−1) at 1.46 eV.", "At a charge of +1, it has 2 Cu at 2.51 Å, 2 Al at 2.69 Å and 6 Te at 2.99 to 3.04 Å. At a charge of 0, with one unpaired electron and 33% of the atoms' spin on one Cu, it has 2 Cu at 2.47 to 2.50 Å, 2 Al at 2.59 Å and 3 Te at 2.77 to 3.02 Å. At a charge of −1, it has 2 Al at 2.40 Å, 2 Cu at 2.47 to 2.51 Å and 1 Te at 2.67 Å.", "The charge 0 is stable by only 0.03 eV, which is within this method's error, so it may not be stable at all."]}, "run_times": {"this_property": ["Our DFT code, r²SCAN single point, 2 runs (8 atoms): 8 s (75 k-points) and 12 s (200 k-points) on 4 vCPUs (AMD EPYC).", "Our DFT code, r²SCAN single point with band energies, 3 runs (8 atoms): from 6 s (5×5×5 k-mesh, bands at 4 k-points) to 10 s (75 k-points, bands at 49 k-points) on 4 vCPUs (AMD EPYC), summing to 23 s.", "Our DFT code, HSE06 single point with band energies (8 atoms, 75 k-points, bands at 4 k-points): 73 s on 16 vCPUs (AMD EPYC).", "Our DFT code, r²SCAN DFPT Γ-point phonons, permittivity and Born charges with their ground state (8 atoms, 75 k-points, 7×7×7 k-mesh for the density and further k-points of its own for the field's response): 46 s on 16 vCPUs (AMD EPYC).", "pydefect, finite-size charge corrections, 18 runs: 2 to 4 s each on 4 vCPUs, summing to 47 s.", "Its runs, timed or not, include those on the perfect crystal, and the semilocal search for the defect's structures."]}}